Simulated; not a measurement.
{"formula": "Sc2MnRh9", "space_group": "P4/mmm", "property": "magnetocrystalline anisotropy and orbital moments", "method": {"name": "r²SCAN with spin–orbit coupling, in the projected form, by second variation, summed by tetrahedra", "program": "dft", "known_error": "On 20 ferromagnetic metals in our tests, given their measured structures and orders, it had the measured easy direction for 16 and the anisotropy constant within a factor of two for 10, but another order can reverse its sign. r²SCAN has no unique form for spins that can tilt. On 60 random magnets with small cells, in the DFT code but with smearing, older PAW data and coarser k-meshes, the spin–orbit part in its multicollinear form, which we trust less, differed from the projected form's by a median of 21%, and had the other sign for 6. In the projected form, second variation came within 10% of self-consistent runs for 56 of the 58 of those that had both."}, "notes": ["In the calculated order, spins are opposed in half of the Mn–Mn pairs at 3.86 Å and in all at 5.46 Å. The real crystal's pattern can be another.", "The anisotropy is for 0 K, and includes the dipolar energy. We haven't tested the orbital moments against measurements.", "An element's sites are numbered as they come in the structure.", "The remaining notes are on the crystal's structure and ground state.", "r²SCAN can give a metal moments that are too large, or that the real one lacks, and can choose the wrong order."], "values": {"anisotropy_constant_MJ_per_m3": 0.053, "anisotropy_energy_meV_per_magnetic_atom": 0.058, "easy_axis": "c", "hard_axis": "a", "direction_is_clear_of_the_k_point_error": false, "orbital_moments_μB": {"spins along c": {"Sc": -0.002, "Mn": 0.015, "Rh4": 0.004}, "spins along b": {"Sc": -0.001, "Mn": 0.015, "Rh4": -0.002}}}, "structure": {"cell": {"a": 3.862, "c": 11.623}, "sites": [["Sc", "2g", 0, 0, 0.3322], ["Mn", "1a", 0, 0, 0], ["Rh", "1c", 0.5, 0.5, 0], ["Rh", "2e", 0, 0.5, 0.5], ["Rh", "2h", 0.5, 0.5, 0.3304], ["Rh", "4i", 0, 0.5, 0.1592]], "relaxed_in": "r²SCAN", "starting_structure": "a calculated one from the Alexandria database"}, "ground_state": {"method": "r²SCAN", "program": "dft", "energy_above_hull_meV_per_atom": 13, "magnetic_order": "antiferromagnetic"}, "notes_on_the_results": {"notes": ["Spin–orbit coupling is added to the collinear state by second variation. In r²SCAN the spin moments within atomic spheres are Mn ±3.77; Rh4 ±0.09 and 0.00 μB.", "The easiest direction comes out as c. Spins along b cost 0.058 meV per magnetic atom more, and along a, the hardest, 0.140. The barrier between the first two is K = 0.053 MJ/m³, to within about 0.031 from the k-points and how they are summed. K is too near its error, so which direction is easier isn't settled. The order has less symmetry than the crystal, and this is for the domain whose spins are reversed by the shortest step along b and kept by that along a.", "In meV per magnetic atom, the energy along b less that along c is made of +0.035 from spin–orbit coupling in second variation with smearing, −0.028 from removing the smearing and +0.050 from the dipolar fields between the atoms (without a sample's shape). Half the change in each element's spin–orbit energy is Sc +0.002, Mn +0.035, Rh −0.008. That splits what two elements cause together equally between them, and would add up to the first part if second order were exact. The shares leave out what removing the smearing adds, so they are at best a rough guide to which element causes the anisotropy.", "Orbital moments are means over a site's atoms, projected on orthogonalised (Löwdin) atomic orbitals, in second variation, and positive where parallel to the atom's spin.", "The dipolar part is summed over the spin density of the run without spin–orbit coupling. It leaves out each atom's field on itself, taking an atom to be all the points that lie nearest to it.", "In its projected form, r²SCAN sees the spin density only along the direction that is being tested, so a tilt of the spins away from that direction has no exchange field.", "The finest k-mesh has 1,200 points. The directions' energies are summed on it by tetrahedra, which have no smearing but converge more slowly with the k-mesh. The density, the spin and orbital moments and the elements' shares have a Gaussian smearing of 0.1 eV. The PAW data and the cutoff, of 528 eV, are the defaults of the DFT code."]}, "run_times": {"this_property": ["r²SCAN single point (24 atoms, 150 k-points, spin-polarised): 34 s on 16 vCPUs (Intel Xeon).", "NumPy and SciPy, dipolar sum over the spin density: 10 s on 16 vCPUs (Intel Xeon).", "r²SCAN single point with force-theorem magnetic anisotropy, continued from the converged state (24 atoms, 150 k-points, 1,200-point k-mesh for the non-self-consistent bands, spin-polarised): 7.1 min on 16 vCPUs (Intel Xeon).", "Together these used 2.1 vCPU-hours."]}}